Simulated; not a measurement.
{"formula": "CaNiSi2", "space_group": "Cmcm", "property": "phonon spectrum", "method": {"name": "harmonic phonons by finite displacements in r²SCAN", "program": "The DFT code for the forces and phonopy 4.13 for the interpolation, with our own scripts for the force constants and sums", "known_error": "In our tests on crystals that r²SCAN makes metals without moments, the entropy at 298 K was typically 2% from the measured one and at worst 13% too low (13 crystals), the highest optical frequency at Γ, without any longitudinal shift, typically 4% and at worst 14% (14), and the zone's boundary wasn't tested."}, "notes": ["The force constants are from frozen waves at 12 distinct wavevectors, on a superlattice that is at least 11 Å across.", "The electrons are smeared by 0.15 eV, which weakens any anomaly that comes from the Fermi surface.", "The sums over the modes are given whether or not the crystal survives to each temperature, and leave out anharmonicity, thermal expansion and the electrons' part.", "The k-points can move a metal's low modes far: in our tests a denser mesh raised one by half in one metal, and made a large imaginary one real in another.", "An instability that the Fermi surface causes between the calculated wavevectors could be missed, as could a weak one to a uniform strain.", "The Debye temperature is that of a Debye spectrum with the same mean frequency, and can lie far from the usual one, which rests on the sound waves.", "The dispersion's lines are in the reciprocal axes of the conventional cell, and run from Γ up to the wave that doubles the primitive cell. A point with * is interpolated, which is least sure for the lowest branches, and can make a real mode imaginary.", "Wavevectors q are in the reciprocal axes of the conventional cell. After ≡ comes the shortest equivalent one."], "structure": {"cell": {"a": 4.083, "b": 16.766, "c": 3.896}, "sites": [["Ca", "4c", 0, 0.1078, 0.25], ["Ni", "4c", 0, 0.3224, 0.25], ["Si", "4c", 0, 0.4591, 0.25], ["Si", "4c", 0, 0.7507, 0.25]], "relaxed_in": "r²SCAN", "starting_structure": "a calculated one from the Materials Cloud three-dimensional crystals database, as copied in the data set Massive Atomic Diversity"}, "values": {"has_imaginary_modes": false, "highest_frequency_cm-1": 428, "optical_frequencies_at_gamma_cm-1": [119, 150, 150, 158, 164, 187, 196, 199, 227, 244, 247, 261, 270, 279, 291, 294, 318, 334, 343, 412, 428], "frequencies_at_zone_boundary_cm-1": {"q = (1, 0, 0) ≡ (0, 1, 0)": [65, 76, 88, 103, 125, 136, 141, 160, 179, 198, 203, 209, 242, 250, 257, 267, 289, 295, 310, 320, 326, 343, 410, 426], "q = (1/2, 1/2, 1/2)": [101, 101, 143, 143, 163, 163, 188, 188, 194, 194, 214, 214, 245, 245, 254, 254, 287, 287, 316, 316, 328, 328, 387, 387], "q = (0, 0, 1/2)": [103, 103, 133, 133, 170, 170, 189, 189, 198, 198, 218, 218, 227, 227, 285, 285, 294, 294, 312, 312, 341, 341, 384, 384], "q = (1, 0, 1/2) ≡ (0, 1, 1/2)": [105, 105, 125, 125, 174, 174, 196, 196, 196, 196, 224, 224, 228, 228, 285, 285, 289, 289, 311, 311, 344, 344, 385, 385], "q = (1/2, 1/2, 0)": [107, 119, 127, 139, 149, 162, 186, 194, 198, 199, 200, 212, 216, 218, 237, 274, 277, 305, 321, 324, 338, 338, 411, 424]}, "dispersion_cm-1": {"(ζ, 0, 0)": {"ζ = 0": [0, 0, 0, 119, 149, 150, 158, 164, 187, 196, 199, 227, 244, 247, 261, 269, 279, 291, 294, 318, 334, 343, 412, 428], "ζ = 1/4*": [74, 79, 116, 141, 148, 154, 165, 178, 182, 191, 200, 226, 226, 232, 255, 268, 286, 291, 306, 325, 332, 345, 412, 426], "ζ = 1/2": [106, 119, 127, 137, 154, 160, 185, 194, 198, 199, 199, 214, 214, 219, 237, 270, 282, 304, 321, 324, 337, 338, 411, 424], "ζ = 3/4*": [86, 99, 103, 126, 154, 158, 166, 180, 182, 188, 198, 203, 230, 231, 255, 264, 289, 301, 313, 323, 327, 344, 410, 425], "ζ = 1": [65, 76, 88, 103, 125, 136, 141, 160, 179, 198, 203, 209, 242, 250, 257, 267, 289, 295, 310, 320, 326, 343, 410, 426]}, "(0, ζ, 0)": {"ζ = 0": [0, 0, 0, 119, 149, 150, 158, 164, 187, 196, 199, 227, 244, 247, 261, 269, 279, 291, 294, 318, 334, 343, 412, 428], "ζ = 1/4*": [19, 23, 34, 116, 142, 146, 160, 168, 190, 194, 199, 221, 244, 248, 260, 269, 283, 292, 294, 319, 333, 343, 411, 428], "ζ = 1/2": [38, 45, 67, 108, 128, 142, 161, 174, 182, 196, 199, 213, 244, 249, 259, 268, 287, 295, 298, 320, 331, 343, 411, 427], "ζ = 3/4*": [55, 65, 96, 99, 113, 141, 160, 160, 178, 199, 201, 209, 243, 250, 258, 267, 289, 295, 306, 320, 328, 343, 410, 426], "ζ = 1": [65, 76, 88, 103, 125, 136, 141, 160, 179, 198, 203, 209, 242, 250, 257, 267, 289, 295, 310, 320, 326, 343, 410, 426]}, "(0, 0, ζ)": {"ζ = 0": [0, 0, 0, 119, 149, 150, 158, 164, 187, 196, 199, 227, 244, 247, 261, 269, 279, 291, 294, 318, 334, 343, 412, 428], "ζ = 1/8*": [44, 47, 70, 118, 154, 155, 157, 169, 185, 198, 201, 224, 243, 246, 260, 271, 287, 289, 294, 323, 332, 343, 407, 418], "ζ = 1/4*": [76, 90, 114, 117, 157, 167, 173, 181, 183, 202, 202, 216, 234, 254, 259, 275, 289, 294, 301, 326, 331, 343, 396, 397], "ζ = 3/8*": [94, 110, 122, 132, 161, 178, 183, 184, 198, 201, 208, 214, 223, 242, 278, 280, 291, 299, 307, 317, 338, 342, 383, 389], "ζ = 1/2": [103, 103, 133, 133, 170, 170, 189, 189, 198, 198, 218, 218, 227, 227, 285, 285, 294, 294, 312, 312, 341, 341, 384, 384]}}, "density_of_states": {"bin_width_cm-1": 25, "percent_of_modes": [0, 0, 1, 3, 6, 7, 8, 15, 10, 7, 7, 9, 8, 9, 0, 5, 3, 0]}, "mean_frequency_cm-1": 234, "mean_frequency_by_element_cm-1": {"Ca": 197, "Ni": 193, "Si": 273}, "debye_temperature_of_the_mean_frequency_K": 449, "widest_gap_cm-1": 34, "branch_groups": [{"branches": 22, "range_cm-1": [0, 347], "kinetic_energy_percent": {"Si": 46, "Ca": 27, "Ni": 27}}, {"branches": 2, "range_cm-1": [381, 428], "kinetic_energy_percent": {"Si": 96}}], "zero_point_energy_meV_per_atom": 43.5, "vibrational_free_energy_meV_per_atom": {"50 K": 43, "100 K": 42, "200 K": 30, "298 K": 8, "600 K": -100, "1000 K": -300}, "vibrational_entropy_J_per_K_mol_atoms": {"50 K": 1.2, "100 K": 6.0, "200 K": 16.9, "298 K": 25.3, "600 K": 41.7, "1000 K": 54.2}, "isochoric_heat_capacity_J_per_K_mol_atoms": {"50 K": 3.4, "100 K": 11.3, "200 K": 19.5, "298 K": 22.2, "600 K": 24.2, "1000 K": 24.7}, "isochoric_specific_heat_at_298_K_J_per_g_K": 0.574, "mean_on_site_force_constant_N_per_m": {"Ca": 97, "Ni": 151, "Si": 136}, "rms_displacement_along_one_axis_at_298_K_Å": {"Ca": 0.081, "Ni": 0.079, "Si": 0.082}, "rms_displacement_along_one_axis_at_0_K_Å": {"Ca": 0.048, "Ni": 0.042, "Si": 0.051}, "rms_displacement_by_axis_at_298_K_Å": {"Ca": {"a": 0.078, "b": 0.086, "c": 0.079}, "Ni": {"a": 0.08, "b": 0.08, "c": 0.076}, "Si": {"a": 0.093, "b": 0.076, "c": 0.077}}}, "ground_state": {"method": "r²SCAN", "program": "dft", "energy_above_hull_meV_per_atom": 0, "magnetic_order": "none"}, "notes_on_the_results": {"notes": ["The zone's boundary is listed only where a wave doubles the cell. The softest mode there has 55% of its kinetic energy on Ni, 31% on Si and 14% on Ca, and moves the atoms mostly along a."]}, "run_times": {"this_property": ["r²SCAN single point (8 atoms, 768 k-points): 28 s on 4 vCPUs (AMD EPYC).", "r²SCAN single point, 73 runs: from 19 s (8 atoms, 768 k-points) to 2.2 min (32 atoms, 192 k-points) on 16 vCPUs (AMD EPYC), summing to 74 min.", "phonopy, phonon spectrum and thermal properties from given force constants (8 atoms): 2 s on 4 vCPUs (Intel Xeon).", "phonopy, phonon density of states from given force constants (8 atoms): 1 s on 4 vCPUs (Intel Xeon).", "phonopy, phonon dispersion from given force constants (8 atoms): 1 s on 4 vCPUs (Intel Xeon).", "Together these used 20 vCPU-hours."]}}